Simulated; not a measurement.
{"material": "amorphous Hf₃₅Te₆₅ oxide", "family": "optical oxide films and glasses", "design": {"base": "Te", "second": "Hf", "second_percent": 35, "third": null, "third_percent": 0, "fourth": null, "fourth_percent": 0}, "nominal_atomic_percent": {"Hf": 11.67, "O": 66.67, "Te": 21.67}, "method": "One cell of this glass, which learned potentials quenched from the melt and DFT then relaxed. One cell's values scatter about the glass's. Springs kept the hot anions from pairing. So fast a quench leaves more disorder than a real glass has, and the composition may really crystallise or unmix. VASP then calculated the cells in r²SCAN+rVV10 at one k-point, without spin. A cell counts as relaxed if no force is over 0.15 eV/Å. A learned potential proposes how the ions follow a strain or a field, and directions in which it slides are pinned. That can leave one cell's modulus a fifth too high. The moduli are Voigt's averages, an upper bound. Neighbours are counted within 1.32 times the cation's usual distance to its three nearest anions, and their means are over the cations. The mean bond length averages each kind of bond's median. The formation energy is from the elements' crystals and molecules, whose runs had their own cutoff and k-meshes, with no correction. The electrons' responses are plain r²SCAN's. The spectrum is of independent electrons on a finer mesh, with the empty bands raised by HSE06's shift. Tauc's line is fitted where α is 30,000 to 200,000 per cm, and no gap is given where it ends well below the cells' lowest transitions. The index is at 633 nm, from ε∞ in a finite field, with that spectrum's dispersion.", "check_against_measurements": {"summary": "Against measurements on dense films and bulk glasses of oxides and oxynitrides, this method's mean error, and its root-mean-square error in a change, were: density 1% low and 5% (45 cases); Young's modulus 18% low and 21% (29 cases); index 1% high and 3% (34 cases); dielectric constant κ 3% low and 37% (76 cases); Tauc gap 13% low and 23% (31 cases, and 1 with no value). Over amorphous materials of all sorts, they were 1% high and 2% for 50 bond lengths, and 1% high and 13% for 53 coordination numbers. No formation energy or thermal conductivity was compared.", "properties": {"density": {"bar": "met", "least_change_taken_as_resolved": "12%"}, "Young's modulus": {"bar": "missed, with an error in a change of 21% (23% among films), against a bar of 11% and 64% for predicting no change", "least_change_taken_as_resolved": "26%"}, "refractive index": {"bar": "missed, with an error in a change of 4.1% among films, against a bar of 3.5% and 19% for predicting no change", "least_change_taken_as_resolved": "7%"}, "dielectric constant κ": {"bar": "missed, with an error in a change of 37% (45% among films), against a bar of 15% and 90% for predicting no change", "least_change_taken_as_resolved": "57%"}, "Tauc gap": {"bar": "missed, with an error in a change of 23%, against a bar of 9% and 39% for predicting no change", "least_change_taken_as_resolved": "26%"}, "mean bond length": {"bar": "missed, with an error in a change of 2.7% among films, against a bar of 2% and 22% for predicting no change", "least_change_taken_as_resolved": "4%"}, "mean coordination number": {"bar": "missed, with an error in a change of 13% (15% among films), against a bar of 10% and 69% for predicting no change", "least_change_taken_as_resolved": "17%"}}}, "atoms_in_the_cell": {"Hf": 12, "O": 68, "Te": 22}, "density_g_per_cm3": 6.391, "youngs_modulus_gpa": 64.118, "mean_coordination": 4.735, "mean_bond_length_angstrom": 2.015, "formation_energy_ev_per_atom": -2.029, "bulk_modulus_gpa": 38.65, "shear_modulus_gpa": 26.202, "failures": [], "structure_from_the_learned_potential": {"cubic_cell_side_angstrom": 11.588, "positions_angstrom": {"Hf": [[9.959, 2.755, 9.355], [8.231, 7.53, 7.728], [10.003, 1.839, 5.89], [7.5, 3.893, 11.322], [2.9, 2.898, 2.319], [7.143, 0.733, 4.468], [1.188, 0.275, 4.246], [0.103, 4.858, 4.215], [10.155, 10.517, 2.406], [3.446, 5.896, 3.123], [7.573, 8.52, 4.589], [10.143, 10.17, 5.671]], "O": [[8.896, 0.129, 5.381], [7.542, 7.553, 2.877], [0.031, 9.972, 4.071], [5.752, 2.943, 0.228], [2.21, 3.126, 6.21], [10.361, 4.532, 8.377], [8.074, 6.631, 5.814], [4.432, 10.998, 10.694], [11.317, 0.612, 2.841], [11.342, 0.335, 5.749], [3.718, 9.299, 6.746], [3.939, 1.4, 1.421], [11.119, 3.068, 4.818], [11.172, 10.663, 0.521], [10.131, 8.09, 11.01], [8.733, 0.538, 2.566], [0.234, 9.527, 6.887], [8.645, 9.638, 1.28], [1.999, 4.542, 3.599], [8.149, 9.073, 9.022], [4.867, 6.866, 2.065], [0.334, 3.143, 10.211], [9.477, 4.342, 10.771], [4.552, 4.019, 2.972], [8.493, 2.482, 4.555], [6.9, 5.637, 0.58], [2.251, 10.068, 9.063], [8.794, 2.249, 7.592], [1.282, 3.041, 1.042], [8.182, 2.973, 1.38], [2.402, 1.96, 8.434], [1.8, 6.806, 1.998], [3.888, 8.428, 11.548], [3.02, 4.82, 1.216], [6.233, 6.934, 8.038], [8.583, 9.025, 6.368], [4.865, 0.438, 4.54], [11.168, 8.533, 1.902], [4.412, 0.144, 8.023], [11.315, 2.379, 7.547], [6.583, 1.347, 6.301], [0.468, 5.236, 6.286], [10.32, 1.851, 0.507], [11.288, 9.784, 9.534], [4.385, 5.422, 5.017], [11.379, 4.959, 2.125], [3.119, 7.52, 4.494], [9.62, 5.266, 3.994], [9.937, 11.042, 7.816], [2.287, 0.21, 6.138], [6.73, 10.317, 4.124], [10.335, 7.137, 7.775], [6.172, 4.272, 6.867], [6.265, 1.877, 2.965], [9.274, 9.446, 3.94], [5.722, 8.033, 5.343], [6.907, 4.756, 4.154], [10.848, 0.916, 9.815], [6.376, 4.481, 9.619], [8.498, 6.352, 9.367], [7.36, 11.533, 8.584], [1.271, 6.551, 8.693], [2.615, 10.676, 3.429], [0.117, 7.045, 4.307], [4.943, 10.353, 1.934], [8.066, 2.297, 9.995], [2.217, 1.848, 3.749], [6.63, 8.234, 0.266]], "Te": [[3.574, 10.172, 0.562], [8.934, 10.7, 9.437], [4.47, 10.321, 3.934], [0.108, 9.01, 11.347], [1.14, 5.16, 0.847], [5.84, 1.348, 1.201], [0.444, 1.568, 11.305], [0.48, 10.922, 8.156], [4.1, 10.027, 8.716], [4.126, 7.517, 6.119], [0.983, 8.3, 3.225], [1.218, 3.539, 7.803], [6.98, 1.778, 8.142], [5.392, 5.252, 8.275], [9.642, 2.245, 2.375], [10.27, 5.871, 9.723], [5.353, 6.787, 0.268], [8.458, 4.772, 5.335], [8.336, 7.792, 1.175], [0.575, 7.04, 7.068], [3.406, 1.524, 6.803], [5.344, 3.814, 4.737]]}}, "structure_relaxed_by_dft": {"cubic_cell_side_angstrom": 11.619, "positions_angstrom": {"Hf": [[9.966, 2.774, 9.373], [8.285, 7.553, 7.736], [10.023, 1.836, 5.916], [7.521, 3.922, 11.358], [2.915, 2.899, 2.322], [7.165, 0.739, 4.482], [1.18, 0.275, 4.251], [0.103, 4.854, 4.234], [10.186, 10.545, 2.395], [3.456, 5.905, 3.156], [7.602, 8.567, 4.589], [10.171, 10.201, 5.678]], "O": [[8.913, 0.126, 5.398], [7.562, 7.586, 2.877], [0.046, 9.998, 4.08], [5.788, 2.95, 0.234], [2.2, 3.113, 6.226], [10.356, 4.557, 8.406], [8.102, 6.646, 5.809], [4.439, 11.001, 10.736], [11.342, 0.606, 2.833], [11.366, 0.341, 5.758], [3.72, 9.309, 6.775], [3.99, 1.417, 1.439], [11.144, 3.064, 4.844], [11.18, 10.69, 0.509], [10.189, 8.086, 11.057], [8.768, 0.548, 2.555], [0.211, 9.56, 6.908], [8.67, 9.641, 1.289], [2.006, 4.546, 3.619], [8.191, 9.114, 9.011], [4.863, 6.844, 2.063], [0.306, 3.16, 10.256], [9.49, 4.376, 10.794], [4.56, 4.015, 3.004], [8.513, 2.479, 4.589], [6.883, 5.667, 0.562], [2.242, 10.089, 9.066], [8.796, 2.259, 7.616], [1.301, 3.046, 1.04], [8.222, 2.987, 1.379], [2.369, 1.931, 8.419], [1.779, 6.789, 2.043], [3.891, 8.461, 0.051], [3.025, 4.828, 1.254], [6.292, 6.929, 8.039], [8.616, 9.044, 6.361], [4.884, 0.453, 4.534], [11.224, 8.568, 1.91], [4.39, 0.128, 8.023], [11.327, 2.402, 7.577], [6.616, 1.348, 6.326], [0.466, 5.235, 6.308], [10.358, 1.87, 0.528], [11.293, 9.825, 9.565], [4.422, 5.428, 5.039], [11.411, 4.929, 2.152], [3.159, 7.543, 4.522], [9.649, 5.267, 4.033], [9.965, 11.091, 7.834], [2.288, 0.212, 6.125], [6.753, 10.355, 4.129], [10.369, 7.14, 7.74], [6.181, 4.282, 6.891], [6.309, 1.871, 2.947], [9.311, 9.481, 3.942], [5.757, 8.08, 5.373], [6.93, 4.764, 4.178], [10.848, 0.939, 9.853], [6.457, 4.501, 9.621], [8.552, 6.405, 9.394], [7.389, 11.572, 8.593], [1.241, 6.562, 8.708], [2.642, 10.732, 3.423], [0.12, 7.054, 4.313], [4.939, 10.402, 1.944], [8.08, 2.315, 10.021], [2.211, 1.852, 3.746], [6.617, 8.265, 0.321]], "Te": [[3.568, 10.222, 0.58], [8.952, 10.74, 9.442], [4.476, 10.372, 3.929], [0.101, 9.047, 11.368], [1.143, 5.145, 0.881], [5.879, 1.357, 1.19], [0.419, 1.581, 11.319], [0.472, 10.932, 8.178], [4.086, 10.048, 8.72], [4.166, 7.544, 6.135], [0.978, 8.307, 3.231], [1.222, 3.525, 7.81], [6.994, 1.773, 8.153], [5.439, 5.267, 8.311], [9.666, 2.254, 2.367], [10.303, 5.881, 9.754], [5.346, 6.826, 0.268], [8.469, 4.795, 5.353], [8.329, 7.809, 1.176], [0.573, 7.038, 7.075], [3.398, 1.514, 6.811], [5.375, 3.824, 4.749]]}}, "run_times": ["melt and quench on the learned potential PET-MAD-S 1.6 (with VASP's single points, to correct its pressure), 6 runs (99 to 102 atoms): 7,448 to 8,954 s each on 4 vCPUs (AMD EPYC).", "r²SCAN+rVV10 relaxation in VASP, 6 runs (99 to 102 atoms): 365 to 1,211 s each on 16 vCPUs (AMD EPYC, Intel Xeon).", "r²SCAN response to a field in VASP, 4 runs (99 to 102 atoms): 797 to 2,673 s each on 16 vCPUs (AMD EPYC, Intel Xeon).", "r²SCAN+rVV10 force constants in VASP, 4 runs (99 to 102 atoms): 390 to 712 s each on 16 vCPUs (AMD EPYC, Intel Xeon).", "r²SCAN+rVV10 elastic constants in VASP, 6 runs (99 to 102 atoms): 799 to 1,484 s each on 16 vCPUs (AMD EPYC, Intel Xeon).", "HSE06 levels in VASP, 4 runs (99 to 102 atoms): 180 to 331 s each on 16 vCPUs (AMD EPYC, Intel Xeon).", "r²SCAN optical spectrum in VASP, 4 runs (99 to 102 atoms): 568 to 1,104 s each on 16 vCPUs (AMD EPYC)."]}